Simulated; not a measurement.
{"material": "amorphous Hf₇₆Al₂₄ oxide", "nominal_atomic_percent": {"Al": 8.33, "Hf": 26.39, "O": 65.28}, "how_its_cells_were_made": "The learned potential PET-MAD-S 1.6 cooled 6 melts of about 98 atoms (starting temperature 4100 to 4400 K) at 90 to 97 K/ps, with its pressure corrected to DFT's, to 45% of their starting temperature, and then to 300 K in a few ps. VASP, in r²SCAN+rVV10 without spin, then relaxed each glass's atoms and volume at 0 K. Springs kept the hot anions from pairing. So fast a quench leaves more disorder than a real glass has, and the composition may really crystallise or unmix.", "cells": 6, "density": {"method": "The volume that VASP's r²SCAN+rVV10 gave after the learned potential's quench.", "known_error": "It was 4% from the measured density (root mean square) in 45 oxide glasses and dense films.", "g_per_cm3": 8.27}, "thermal_conductivity": {"method": "Calculated by the harmonic theory of Allen and Feldman, in r²SCAN+rVV10 without spin, by our plane-wave PAW DFT code. That relaxed each cell's atoms again at its volume, to 0.003 eV/Å, and found its force constants by perturbation theory, at 500 eV and Γ. They were interpolated to 4×4×4 wavevectors, with the long-ranged forces of the Born charges. A mode's diffusivity sums its couplings to the others by the heat flux, and we gave that sum's delta function a Gaussian's standard deviation of 1.2 to 1.3 meV, which is four spacings of the lower half of the modes. The modes have Bose–Einstein statistics, and the structure is frozen at every temperature. Anharmonicity, the long free paths of sound waves, any electrons' heat and a film's interfaces are left out.", "known_error": "It usually reads low, and it failed its check on films. For about 55 bulk oxide glasses at room temperature, it gave a median 0.8 of the measured value, and 0.65 to 1.1 for eight in ten. About a quarter of those were measured as diffusivities, which we multiplied by our own heat capacities. For 19 oxide and nitride films the median was 0.8 too, but that range was 0.5 to 1.6, and it predicted the changes between one laboratory's films no better than assuming none. In–Zn and In–Ga–Zn oxides read 0.45 to 0.75, and no oxide of Hf or Zr could be checked. Other temperatures are nearly unchecked, and the cold values can be much lower still, as Si₃N₄'s was at 100 K.", "numerical_tests": "In tests on three to fourteen oxide cells each, other k-points, a higher cutoff or HSE06 moved the value at 300 K by under 2%. Twice the atoms moved Al₂O₃'s by 2%, and SiO₂'s by −1 ± 8%. VASP's force constants, with our own sum, agreed within 3% in two cells.", "at_300_k_w_per_m_k": 0.828, "its_standard_error_over_the_cells": 0.02, "by_cell_at_300_k_w_per_m_k": {"1": 0.897, "2": 0.871, "3": 0.787, "4": 0.766, "5": 0.796, "6": 0.852}, "thermal_diffusivity_at_300_k_mm2_per_s": 0.328, "by_temperature_w_per_m_k": {"100 K": 0.38, "150 K": 0.538, "200 K": 0.664, "250 K": 0.759, "300 K": 0.828, "400 K": 0.917, "500 K": 0.967, "600 K": 0.998}}, "minimum_thermal_conductivity": {"method": "Cahill and Pohl's formula, for comparison, with the speeds of sound from Voigt's averages of VASP's r²SCAN+rVV10 elastic constants. For those a learned potential proposed how the ions follow a strain.", "known_error": "For about 75 oxides and nitrides, the value at 300 K was a median 1.0 times the measured one, and 0.7 to 1.6 for eight in ten. Such cells' Young's moduli average about a fifth under the measured ones, so the speeds are probably a tenth low.", "longitudinal_and_transverse_speeds_km_per_s": [4.94, 2.63], "at_300_k_w_per_m_k": 0.96, "at_high_temperature_w_per_m_k": 1.1}, "thermodynamics": {"method": "Our harmonic sums over the same r²SCAN+rVV10 modes of our DFT code, at constant volume.", "known_error": "They weren't checked against measurements. They leave out anharmonicity, expansion, the glass transition and the configurational entropy.", "heat_capacity_j_per_g_k": {"100 K": 0.121, "150 K": 0.184, "200 K": 0.236, "250 K": 0.275, "300 K": 0.305, "400 K": 0.344, "500 K": 0.366, "600 K": 0.38}, "vibrational_entropy_at_300_k_j_per_k_and_mole_of_atoms": 18.9, "zero_point_energy_mev_per_atom": 72.4}, "vibrations": {"method": "Our sums over the same harmonic r²SCAN+rVV10 modes and Allen–Feldman diffusivities of our DFT code, with the cells pooled. A participation ratio is 1 where all atoms share a mode's energy equally.", "known_error": "They weren't checked against measurements. In four cells of various glasses, VASP's wavenumbers agreed within about 5 cm⁻¹ (root mean square). So small a cell describes the lowest band poorly, and overstates a localised mode's participation ratio.", "columns": ["per cent of the modes", "their mean diffusivity in mm²/s", "per cent of the conductivity at 300 K", "their mean participation ratio at Γ", "per cent of the infrared intensity at Γ, by the Born charges of every cell"], "by_wavenumber_per_cm": {"0 to 50": [1.5, 0.904, 5.4, 0.13, 0.1], "50 to 100": [7.3, 0.462, 13.8, 0.22, 0.7], "100 to 150": [9.4, 0.358, 13.5, 0.24, 1.2], "150 to 200": [8.2, 0.311, 10.0, 0.31, 2.5], "200 to 250": [7.6, 0.265, 7.6, 0.35, 5.8], "250 to 300": [6.5, 0.279, 6.6, 0.36, 9.2], "300 to 350": [6.7, 0.306, 7.0, 0.37, 11.6], "350 to 400": [6.9, 0.313, 6.9, 0.37, 10.9], "400 to 450": [7.0, 0.32, 6.6, 0.36, 11.2], "450 to 500": [6.9, 0.306, 5.8, 0.34, 9.4], "500 to 550": [6.4, 0.294, 4.8, 0.33, 8.9], "550 to 600": [5.8, 0.281, 3.8, 0.31, 9.6], "600 to 650": [4.5, 0.282, 2.6, 0.29, 5.6], "650 to 700": [3.8, 0.276, 2.0, 0.27, 3.1], "700 to 750": [3.8, 0.283, 1.8, 0.25, 3.3], "750 to 800": [3.5, 0.253, 1.3, 0.2, 2.9], "800 to 850": [2.5, 0.162, 0.5, 0.12, 1.9], "850 to 900": [1.3, 0.088, 0.1, 0.06, 1.2], "900 to 950": [0.3, 0.061, 0.0, 0.03, 0.4], "950 to 1000": [0.2, 0.048, 0.0, 0.02, 0.5]}}, "dielectric_response": {"method": "Perturbation theory in r²SCAN+rVV10 by our DFT code, on a shifted 2×2×2 mesh, with the ions' part from the harmonic modes at Γ. One soft mode can dominate that part in a cell, so these are medians over every cell.", "known_error": "These weren't themselves checked against measurements. In 356 oxide cells both constants were a median 2% above those of a method in VASP, whose static constant erred by about 25% against measured oxides. That one was 1.6 to 1.8 times too high for five of nine films with much La or Zr, and only 0.4 to 0.6 of the four highest measured constants, those of Nb₂O₅, SrTa₂O₆, LaLuO₃ and a bismuth borate.", "electronic_dielectric_constant": 4.05, "static_dielectric_constant": 16.1, "mean_born_charges_e": {"Al": 3.02, "Hf": 4.86, "O": -2.35}}, "run_times": ["r²SCAN+rVV10 relaxation, perturbation theory with a field and Allen–Feldman sums in our DFT code, 6 runs (98 atoms): 604 to 830 s each on 16 vCPUs (AMD EPYC)."]}